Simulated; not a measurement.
{"formula": "VB", "space_group": "Cmcm", "property": "thermal expansion", "method": {"name": "the quasi-harmonic approximation to first order (Grüneisen's relation), by finite displacements in r²SCAN", "program": "The DFT code for the forces and stresses, with our own scripts for the phonons and their sums", "known_error": "In our test of r²SCAN on 24 metals, mostly elements, the mean coefficient near 300 K was typically 10% from the measured one, and nine in ten were within 27%, while along an axis r²SCAN and PBEsol differed by up to 7 × 10⁻⁶/K in seven metals, and by 17 in a layered one."}, "notes": ["The phonons are frozen waves at 2 special wavevectors, in supercells of up to 16 atoms, with the crystal pulled and pushed by up to 0.8%.", "The modes and the stiffness are kept as at 0 K, so above 300 K a real crystal's coefficient usually rises further than these do.", "The full quasi-harmonic approximation, which lets the crystal soften as it swells and here, as a simplification, takes each frequency as a straight line in the strain, is no surer than the first order.", "In our test, a finer set of wavevectors typically moved the Grüneisen parameter of a group of modes by under 0.1, but by up to 0.4, and its mean frequency by up to 6%.", "The listed modes are at the volume of 0 K, and their Grüneisen parameters are for pressure from all sides. A single mode's is less sure than a group's, above all at a low frequency.", "In a metal the axes are much less sure than their mean.", "Left out are defects, melting and other changes of phase, and any anharmonicity beyond the modes' shift with strain.", "A mean coefficient is over the directions, and at one temperature unless a range is named. The bulk moduli are Reuss's bound. Those at 0 and 300 K are the static lattice's at those temperatures' volumes, so they have only the softening that comes from swelling. The modes are grouped by frequency, and their Grüneisen parameters are weighted by heat capacity. Those, the thermal pressures and any compliances are at the volume of 0 K with zero-point motion, and the mean coefficient is the thermal pressure over three times the modulus there.", "Wavevectors q are in the reciprocal axes of the conventional cell."], "values": {"mean_linear_expansion_at_300_K_1e-6_per_K": 5.2, "expansion_by_axis_at_300_K_1e-6_per_K": {"a": 5.8, "b": 5.1, "c": 4.5}, "thermal_pressure_by_axis_at_300_K_MPa_per_K": {"a": 4.4, "b": 4.4, "c": 4.1}, "compliances_at_0_K_per_TPa": {"S11": 2.13, "S22": 1.59, "S33": 1.69, "S12": -0.35, "S13": -0.46, "S23": -0.1}, "mean_linear_expansion_by_temperature_1e-6_per_K": {"100 K": 1.1, "200 K": 3.6, "300 K": 5.2, "400 K": 6.1, "500 K": 6.6, "700 K": 7.2, "1000 K": 7.5, "1300 K": 7.7}, "mean_linear_expansion_from_300_to_1000_K_1e-6_per_K": 6.9, "fully_quasi_harmonic_expansion_at_300_K_1e-6_per_K": 5.3, "electrons_part_of_expansion_1e-6_per_K": 0.1, "mean_gruneisen_parameter_at_300_K": 1.41, "mean_frequency_by_half_of_the_modes_cm-1": {"lower": 301, "upper": 645}, "gruneisen_parameter_by_half_of_the_modes": {"lower": 1.4, "upper": 1.4}, "part_of_mean_expansion_by_half_of_the_modes_1e-6_per_K": {"lower": 3.3, "upper": 1.8}, "thermal_pressure_at_300_K_MPa_per_K": 4.3, "zero_point_swelling_percent_of_volume": 0.77, "volume_at_300_K_Å3_per_atom": 9.06, "density_at_300_K_g_per_cm3": 5.66, "static_bulk_modulus_GPa": 286, "bulk_modulus_at_0_K_GPa": 278, "bulk_modulus_at_300_K_GPa": 276, "heat_capacity_at_constant_pressure_at_300_K_J_per_K_mol_atoms": 16.8, "specific_heat_at_300_K_J_per_g_K": 0.544, "electrons_part_of_heat_capacity_J_per_K_mol_atoms": 0.2, "calculated_wavevectors": [{"at": "q = (0, 1/2, 1/4)", "percent_of_zone": 50.0, "modes_as_cm-1_and_gruneisen_parameter": [[215, 1.43], [216, 1.21], [291, 1.55], [312, 1.6], [330, 1.3], [347, 1.59], [554, 1.47], [588, 1.17], [597, 1.27], [605, 1.44], [686, 1.5], [807, 1.35]]}, {"at": "q = (1/2, 0, 1/4)", "percent_of_zone": 50.0, "modes_as_cm-1_and_gruneisen_parameter": [[290, 1.2], [304, 1.53], [320, 1.4], [325, 1.37], [327, 1.45], [336, 1.66], [547, 1.51], [567, 1.23], [638, 1.36], [662, 1.11], [692, 1.47], [794, 1.37]]}]}, "measured": ["Measured: density 5.44 g/cm³ (CrB type, pycnometry).", "Measured: density 5.6 g/cm³.", "Measured: heat capacity 36.02 J/(mol K) (298 K).", "Measured: heat capacity 36.02 J/(mol K), or 18.01 J/(K·mol of atoms) (298 K).", "Measured: volume 9.16 Å³/atom (295 K, diffraction).", "Measured: volume 9.43 Å³/atom (diffraction)."], "structure": {"cell": {"a": 3.031, "b": 8.004, "c": 2.957}, "sites": [["V", "4c", 0, 0.1476, 0.25], ["B", "4c", 0, 0.4373, 0.25]], "relaxed_in": "r²SCAN", "starting_structure": "a measured one from the Crystallography Open Database"}, "ground_state": {"method": "r²SCAN", "program": "dft", "energy_above_hull_meV_per_atom": 0, "magnetic_order": "none"}, "notes_on_the_results": {"notes": ["The wavevectors were chosen by the learned potentials PET-OMAD and PET-MAD, which give 5.7 and 5.4 × 10⁻⁶/K for the mean coefficient, on structures that the potentials relaxed and DFT didn't. In our tests such a set typically missed a denser one's mean coefficient by 1%, and one time in ten by 4%, and an axis by three times as much.", "No mode at these wavevectors has a negative Grüneisen parameter.", "In DFT the crystal has no imaginary mode at the wavevectors that were calculated for these numbers, near the volume that zero-point motion gives it. The electrons are smeared by 0.25 eV, which can hide an instability that comes from states near the Fermi level. The crystal is stable throughout the zone in the learned potentials PET-OMAD, PET-MAD and PET-OMat, on structures that the potentials relaxed and DFT didn't.", "A separate calculation of its harmonic spectrum, by frozen waves, found no imaginary mode at its own wavevectors."]}, "run_times": {"this_property": ["The learned potential PET-OMAD, relaxation, and quasi-harmonic phonons in supercells (4-atom unit cell): 2.2 min on 4 vCPUs (AMD EPYC).", "The learned potential PET-MAD, relaxation, and quasi-harmonic phonons in supercells (4-atom unit cell): 2.9 min on 4 vCPUs (AMD EPYC).", "The learned potential PET-OMat, relaxation, and quasi-harmonic phonons in supercells (4-atom unit cell): 2.2 min on 4 vCPUs (AMD EPYC).", "r²SCAN single point, 20 runs (4 atoms, 3,840 k-points): 15 to 20 s each on 4 vCPUs (AMD EPYC), summing to 5.9 min.", "r²SCAN single point, 42 runs (16 atoms): from 14 s (240 k-points) to 36 s (252 k-points) on 16 vCPUs (AMD EPYC), summing to 16 min.", "Together these used 5.0 vCPU-hours."]}}